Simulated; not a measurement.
{"material": "P4₂/mnm RuO₂(110) on P6₃/mmc AuSn(10-11)", "family": "joints between two conductors", "design": {"substrate": "AuSn", "film": "RuO2", "fit": 1}, "method": "One abrupt interface between two stoichiometric slabs in vacuum, at 0 K, with the film strained to the substrate. Indices are on the axes of each space group's standard setting. Each crystal was relaxed beforehand in r²SCAN+rVV10 in VASP. The learned potential PET-MAD ranked its faces and endings, and with D3 chose the arrangement, and but for magnetic metals and some other magnets set the film's thinning and inner displacements and each slab's far face, which DFT holds as they are. r²SCAN+rVV10 in our DFT code (PAW, 480 eV, dipole correction) relaxed up to 6 Å on each side of the interface, and the same atoms of each slab alone, for up to three pairs of endings. The values are those of the pair with the highest work of separation less the cost of its two cuts, which is the potential's less what the bare slabs gain in DFT.", "check_against_measurements": {"summary": "The works were compared with published values for 30 pairs. The 6 pairs of solid elements, whose values rest on estimated surface energies, were 0.27 J/m² off (root mean square), but the 24 of a metal on a carbide, nitride or boride, mostly measured as liquid drops and then raised by 28% (the median by which the solid metals' calculated surface energies exceed their liquids' measured surface tensions), were 1.3 J/m² too high on average, and their differences hardly beat predicting none (1.15 against 1.26 J/m²). The work functions of 41 faces, nearly all of elements, were 0.31 eV off, and 0.11 eV too low on average. Works between other compounds, and the distance, are unchecked. About a fifth of the library was added after this comparison: most of its magnets, ordered alloys and semimetals, every crystal of over 24 atoms, and those with Pr, Nd or a noble gas.", "properties": {"work of separation": {"bar": "missed, with an error in a change of 1.18 J/m², against a bar of 0.45 and 1.44 for predicting no change", "least_change_taken_as_resolved": "1.45 J/m²"}, "contact potential": {"bar": "missed, with an error in a change of 0.41 eV, against a bar of 0.30 and 0.82 for predicting no change", "least_change_taken_as_resolved": "0.45 eV"}}}, "warnings": ["Nothing tests how far the two crystals would react in time, or whether this interface could be grown. Other faces, endings or oxygen contents can give very different values."], "caution": "Some of these results are doubtful; see the notes after them.", "substrate": {"formula": "AuSn", "space_group": "P6_3/mmc", "lattice_lengths_A": [4.334, 4.334, 5.586], "face": "(10-11)", "cells_in_the_ending": 1, "outer_planes_before_relaxing": "AuSn, Sn at 0.5 Å, Au at 1.8 Å", "on_the_relaxed_bare_face": "each element's outermost atom lies at a depth of 0.0 Å for Sn and 0.4 Å for Au", "bare_work_function_eV": 4.4}, "film": {"formula": "RuO2", "space_group": "P4_2/mnm", "lattice_lengths_A": [4.469, 4.469, 3.11], "face": "(110)", "cells_in_the_ending": 1, "outer_planes_before_relaxing": "O, Ru₂O₂ at 1.2 Å, O at 2.5 Å", "on_the_relaxed_bare_face": "each element's outermost atom lies at a depth of 0.0 Å for O and 1.1 Å for Ru", "note": "The lattice lengths are the unstrained crystal's, and the bare levels the strained film's.", "bare_work_function_eV": 5.48}, "fit": "3 cells of RuO₂(110) on 2 of AuSn(10-11), with [1-11] along [2-1-1-3], in 58.3 Å² and 104 atoms; the film is strained by +1.4% and −2.4% in the plane and +0.2% along its normal", "values": {"work_of_separation_J_per_m2": 1.82, "shortest_distance_across_A": 2.08, "contact_potential_eV": 1.08}, "standard_errors": {}, "definitions": {"work_of_separation_J_per_m2": "The energy to part the interface into two relaxed slabs, with the film still strained.", "shortest_distance_across_A": "The shortest distance between an atom of the substrate and one of the film.", "contact_potential_eV": "The film's work function less the substrate's, on the bare faces that join."}, "search": ["the learned potential PET-MAD, with D3's dispersion, relaxed 32 placings of 2 pairs of endings, and has a work of separation of 1.79 J/m² for this one", "AuSn ends, before relaxing and in one cell of its face, in AuSn, Sn at 0.5 Å, Au at 1.8 Å", "RuO₂ ends, before relaxing and in one cell of its face, in O, Ru₂O₂ at 1.2 Å, O at 2.5 Å"], "other_endings": ["in the same DFT with AuSn ending in Au, AuSn at 1.4 Å, Sn at 1.8 Å, which ranks 0.27 J/m² behind: contact potential +0.83 eV and work of separation 1.54 J/m², with a bare work function of 4.65 eV for AuSn and O–Sn nearest across (its joined cell's furthest atom, of Au, moved 2.11 Å; less sure, for a rearranged joined cell)"], "bonding": "shortest distance across 2.08 Å (O–Sn, the film's atom first); contacts within 1.17 times their covalent radii and 0.7 Å of both atoms' shortest: O–Sn 6.9 per nm² at 2.08–2.21 Å, Ru–Sn 3.4 per nm² at 2.75–2.79 Å, Ru–Au 1.7 per nm² at 3.18 Å", "structure": {"cell_A": [[2.167, 6.73, 0.0], [-8.669, 0.0, 0.0], [0.0, 0.0, 38.4]], "symbols": "Au Sn Au Sn Au Sn Au Sn Au Sn Au Sn Au Sn Au Sn Au Sn Au Sn Au Sn Au Sn Au Sn Au Sn Au Sn Au Sn O Ru Ru O O O O Ru Ru O O O O Ru Ru O O O O Ru Ru O O O O Ru Ru O O O O Ru Ru O O O O Ru Ru O O O O Ru Ru O O O O Ru Ru O O O O Ru Ru O O O O Ru Ru O O O O Ru Ru O O O", "substrate_atoms": 32, "positions_from_the_learned_potential_A": [[-4.34, 5.43, 7.28], [-2.17, 1.19, 8.08], [-4.33, 2.87, 8.39], [-2.17, 4.66, 8.73], [-4.34, 0.54, 9.98], [-4.33, 3.05, 11.31], [-2.17, 4.89, 11.53], [-6.5, 0.02, 11.76], [-2.17, 2.54, 13.08], [-2.22, 5.11, 14.35], [-2.24, 0.24, 14.63], [-4.43, 1.94, 14.98], [-4.43, 4.44, 16.04], [-1.48, 6.03, 17.94], [-5.61, 1.14, 17.48], [-2.8, 3.28, 17.89], [-0.0, 5.43, 7.28], [-6.5, 1.19, 8.08], [0.0, 2.87, 8.39], [-6.5, 4.66, 8.73], [-0.0, 0.54, 9.98], [0.0, 3.05, 11.31], [-6.5, 4.89, 11.53], [-2.17, 0.02, 11.76], [-6.5, 2.54, 13.08], [-6.55, 5.13, 14.32], [-6.58, 0.19, 14.62], [-0.05, 2.08, 14.88], [0.01, 4.63, 16.1], [-5.55, 6.16, 17.82], [-1.09, 1.21, 17.28], [-7.53, 3.06, 17.97], [0.06, 2.44, 31.12], [-6.44, 4.67, 29.84], [-1.03, 3.55, 30.02], [0.3, 4.96, 29.98], [1.98, 6.63, 29.99], [0.06, 2.43, 28.73], [-6.44, 4.67, 27.97], [0.06, 2.43, 26.79], [1.14, 5.79, 26.76], [-8.38, 0.46, 26.77], [-0.17, 4.39, 26.77], [-6.44, 4.67, 25.54], [0.06, 2.43, 24.84], [-6.44, 4.67, 23.61], [-1.03, 3.56, 23.6], [0.29, 4.95, 23.61], [1.99, 6.64, 23.62], [0.06, 2.43, 22.39], [-6.44, 4.69, 21.67], [0.06, 2.43, 20.43], [1.12, 5.79, 20.48], [-8.41, 0.47, 20.39], [-0.17, 4.4, 20.4], [-6.47, 4.65, 19.08], [-2.11, 4.68, 31.12], [-2.11, 0.19, 29.84], [-3.2, 5.8, 30.02], [-4.04, 0.48, 29.98], [-2.35, 2.14, 29.99], [-2.11, 4.67, 28.73], [-2.11, 0.19, 27.97], [-2.11, 4.67, 26.79], [-3.19, 1.31, 26.76], [-1.88, 2.71, 26.77], [-2.34, 6.64, 26.77], [-2.11, 0.19, 25.54], [-2.11, 4.67, 24.84], [-2.11, 0.18, 23.62], [-3.19, 5.79, 23.58], [-4.05, 0.46, 23.6], [-2.34, 2.15, 23.61], [-2.11, 4.67, 22.36], [-2.1, 0.18, 21.69], [-2.11, 4.67, 20.32], [-3.19, 1.31, 20.52], [-1.86, 2.69, 20.4], [-2.34, 6.66, 20.43], [-2.19, 0.16, 19.17], [-6.44, 0.19, 31.12], [-4.28, 2.43, 29.84], [-7.53, 1.31, 30.02], [-6.2, 2.72, 29.98], [-4.52, 4.38, 29.99], [-6.45, 0.19, 28.73], [-4.28, 2.43, 27.97], [-6.44, 0.19, 26.79], [-5.36, 3.55, 26.76], [-4.05, 4.95, 26.77], [-6.68, 2.15, 26.77], [-4.28, 2.43, 25.54], [-6.44, 0.19, 24.84], [-4.28, 2.44, 23.62], [-7.53, 1.31, 23.6], [-6.21, 2.71, 23.6], [-4.51, 4.4, 23.61], [-6.46, 0.17, 22.36], [-4.26, 2.47, 21.7], [-6.44, 0.21, 20.38], [-5.33, 3.57, 20.48], [-4.05, 4.97, 20.34], [-6.64, 2.16, 20.47], [-4.2, 2.46, 19.19]], "relaxed_positions_A": [[-4.34, 5.43, 7.28], [-2.17, 1.19, 8.08], [-4.33, 2.87, 8.39], [-2.17, 4.66, 8.73], [-4.34, 0.54, 9.98], [-4.33, 3.05, 11.31], [-2.17, 4.89, 11.53], [-6.5, 0.02, 11.76], [-2.17, 2.54, 13.08], [-2.22, 5.12, 14.38], [-2.24, 0.23, 14.61], [-4.42, 1.95, 14.99], [-4.41, 4.46, 16.06], [-1.5, 5.98, 17.94], [-5.6, 1.11, 17.46], [-2.82, 3.23, 17.91], [-0.0, 5.43, 7.28], [-6.5, 1.19, 8.08], [0.0, 2.87, 8.39], [-6.5, 4.66, 8.73], [-0.0, 0.54, 9.98], [0.0, 3.05, 11.31], [-6.5, 4.89, 11.53], [-2.17, 0.02, 11.76], [-6.5, 2.54, 13.08], [-6.54, 5.13, 14.34], [-6.59, 0.22, 14.62], [-0.07, 2.08, 14.93], [0.06, 4.65, 16.13], [-5.57, 6.13, 17.86], [-1.12, 1.15, 17.3], [-7.52, 3.03, 17.98], [0.05, 2.43, 31.1], [-6.45, 4.66, 29.83], [-1.03, 3.54, 30.0], [0.3, 4.95, 29.97], [1.98, 6.62, 29.97], [0.05, 2.42, 28.71], [-6.45, 4.66, 27.96], [0.05, 2.42, 26.77], [1.14, 5.78, 26.74], [-8.38, 0.45, 26.76], [-0.18, 4.38, 26.76], [-6.45, 4.66, 25.52], [0.05, 2.42, 24.82], [-6.45, 4.66, 23.6], [-1.03, 3.55, 23.57], [0.28, 4.94, 23.6], [1.99, 6.63, 23.59], [0.06, 2.42, 22.37], [-6.45, 4.66, 21.68], [0.04, 2.39, 20.41], [1.1, 5.75, 20.49], [-8.43, 0.43, 20.37], [-0.19, 4.37, 20.4], [-6.48, 4.62, 19.11], [-2.11, 4.67, 31.1], [-2.11, 0.18, 29.83], [-3.2, 5.79, 30.0], [-4.04, 0.47, 29.97], [-2.36, 2.13, 29.97], [-2.11, 4.66, 28.71], [-2.11, 0.18, 27.96], [-2.11, 4.66, 26.77], [-3.2, 1.3, 26.74], [-1.88, 2.7, 26.76], [-2.34, 6.63, 26.76], [-2.11, 0.18, 25.52], [-2.11, 4.66, 24.82], [-2.11, 0.18, 23.61], [-3.19, 5.78, 23.56], [-4.06, 0.45, 23.59], [-2.33, 2.15, 23.59], [-2.12, 4.65, 22.34], [-2.12, 0.15, 21.69], [-2.13, 4.64, 20.31], [-3.21, 1.28, 20.52], [-1.88, 2.65, 20.36], [-2.36, 6.64, 20.41], [-2.21, 0.11, 19.19], [-6.45, 0.18, 31.1], [-4.28, 2.42, 29.83], [-7.53, 1.3, 30.0], [-6.21, 2.71, 29.97], [-4.52, 4.37, 29.97], [-6.45, 0.17, 28.71], [-4.28, 2.42, 27.96], [-6.45, 0.18, 26.77], [-5.36, 3.54, 26.74], [-4.05, 4.94, 26.76], [-6.68, 2.14, 26.76], [-4.28, 2.42, 25.52], [-6.45, 0.18, 24.82], [-4.28, 2.42, 23.61], [-7.53, 1.3, 23.58], [-6.22, 2.69, 23.6], [-4.51, 4.39, 23.6], [-6.47, 0.16, 22.35], [-4.27, 2.44, 21.7], [-6.45, 0.19, 20.38], [-5.34, 3.55, 20.5], [-4.07, 4.94, 20.33], [-6.65, 2.14, 20.45], [-4.23, 2.43, 19.2]], "largest_force_eV_per_A": 0.028}, "notes_on_the_results": {"warnings": ["The joined cell has rearranged, moving an atom of Sn in AuSn by 2.0 Å, and another search could end elsewhere."]}, "run_times": ["structure search with the learned potential PET-MAD and D3 (104 atoms): 226 s on 16 vCPUs (AMD EPYC).", "r²SCAN+rVV10 relaxation of a slab in our DFT code, 5 runs (32 to 104 atoms): 41 to 607 s each on 16 vCPUs (AMD EPYC, Intel Xeon).", "r²SCAN+rVV10 single point of a slab in our DFT code, 5 runs (32 to 104 atoms): 34 to 447 s each on 16 vCPUs (AMD EPYC, Intel Xeon)."]}